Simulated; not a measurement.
{"formula": "La3Fe7Al2", "space_group": "R-3m", "property": "orbital make-up of the electronic states", "method": {"name": "r²SCAN, with Löwdin's projections of the states", "program": "our DFT code", "known_error": "In our tests on 61 crystals, our DFT code and VASP agreed within 0.05 eV on a centre and 1 point on a share nine times in ten, but another choice of orbitals often changes a share by 10 to 60% of itself, and typically moves a centre by 0.1 eV, or by 0.3 for an early metal's d and 0.7 for a metal's p."}, "notes": ["Our DFT code projects the states on free atoms' orbitals, made orthogonal by Löwdin's method, and our own script averages over energy, so counts and shares are approximate.", "A shell's centre is the mean energy of the middle 80% of its filled states, over all its element's atoms, and its marks are the means around their 10% and 90% points. Its count includes its share of the bonds, so a formally empty shell has one too.", "Energies are from the Fermi level, and states are counted down to −12 eV, or −17 for La 5d and Al 3p. A shell may have gaps between its marks, so its centre is a mean and needn't be a level. Weight in a distant band can pull a mark far out, and the centre too.", "Densities of states are of both spins, and are converged to about 5%, except beside narrow peaks and in dips. Those at the Fermi level are averaged over about 0.1 eV, so beside a steep edge they take in its tail.", "The rest of the states lies in shells that aren't named, such as most elements' outer s, or in no orbital, as between the atoms. Most metals' empty p shells aren't projected on, so their neighbours' counts and shares take in part of that weight.", "The d shell of La is wide enough to take in part of the neighbours' states, so its weight in the filled states and at the Fermi level can be too high.", "The f shell of La is empty in the free atom, so its count is mixed in from other states, and its weight in the filled states and at the Fermi level depends much on the projection.", "The remaining notes are on the crystal's structure and ground state.", "r²SCAN puts the magnetic metals Cr, Fe and Co too low in energy beside many of their compounds, so one that has been made can seem unstable, most of all where that element is among its competing phases.", "r²SCAN can give a metal moments that are too large, or that the real one lacks, and can choose the wrong order."], "caution": "The crystal's structure or ground state is in some doubt; see the notes after the results.", "values": {"filled_shells": {"La 5d": {"electrons_per_atom": 2.7, "centre_eV": -2.09, "lower_mark_eV": -4.9, "upper_mark_eV": -0.4}, "La 4f": {"electrons_per_atom": 0.2, "centre_eV": -1.42, "lower_mark_eV": -3.5, "upper_mark_eV": -0.3}, "Fe 3d": {"electrons_per_atom": 6.7, "centre_eV": -2.46, "lower_mark_eV": -3.9, "upper_mark_eV": -0.7}, "Al 3p": {"electrons_per_atom": 2.4, "centre_eV": -2.92, "lower_mark_eV": -7.1, "upper_mark_eV": -0.6}}, "states_at_the_fermi_level_per_eV_per_atom": 0.72, "mean_states_per_eV_per_atom_in_ranges_from_the_fermi_level": {"−1.5 to 0 eV": 1.09, "−0.3 to 0 eV": 0.72, "0 to 0.3 eV": 0.68, "0 to 1.5 eV": 0.92}, "shares_at_the_fermi_level_percent": {"Fe 3d": 53, "La 5d": 20, "Al 3p": 5, "La 4f": 3, "the rest": 19}, "states_at_the_fermi_level_per_eV_per_atom_of_its_element": {"La 5d": 0.56, "La 4f": 0.083, "Fe 3d": 0.66, "Al 3p": 0.23}}, "structure": {"cell": {"a": 5.359, "c": 25.425}, "sites": [["La", "3a", 0, 0, 0], ["La", "6c", 0, 0, 0.1406], ["Fe", "3b", 0, 0, 0.5], ["Fe", "18h", 0.156, 0.844, 0.4145], ["Al", "6c", 0, 0, 0.3295]], "relaxed_in": "r²SCAN", "starting_structure": "a guess, made by putting other elements into a structure that a learned potential had relaxed, and scaling its cell"}, "ground_state": {"method": "r²SCAN", "program": "our DFT code", "energy_above_hull_meV_per_atom": 175, "magnetic_order": "antiferromagnetic"}, "notes_on_the_results": {"notes": ["Within 1.5 eV of the Fermi level the density of states, per eV and atom and averaged over about 0.1 eV, is highest (1.88) at −0.95 eV. It stays above half of that from −1.28 to −0.43 eV. Within 1.5 eV of the Fermi level it is lowest (0.65) at +0.20 eV.", "The remaining notes are on the crystal's structure and ground state.", "The crystal's relaxation moved far from the starting structure."]}, "run_times": {"this_property": ["Our DFT code, r²SCAN single point with density of states (24 atoms, 8×8×8 k-mesh, 14×14×14 k-mesh for the density of states, spin-polarised): 4.0 min on 16 vCPUs (AMD EPYC)."]}}